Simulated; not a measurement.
{"formula": "Ba2Ir3AgSn4", "space_group": "P-4m2", "property": "Mössbauer parameters", "of": {"nucleus": "193Ir"}, "method": {"name": "r²SCAN", "program": "dft", "known_error": "These runs use's own PAW data, which differ from the ground state's."}, "notes": ["Spin–orbit coupling is left out, which can move the gradients at and beside Ir and Sn. In our tests it moved some heavy elements' by next to nothing, and Bi's in Bi₂Se₃ by over half."], "structure": {"cell": {"a": 4.731, "c": 10.748}, "sites": [["Ba", "2g", 0, 0.5, 0.2481], ["Ir", "1a", 0, 0, 0], ["Ir", "2g", 0, 0.5, 0.6232], ["Ag", "1b", 0.5, 0.5, 0], ["Sn", "1c", 0.5, 0.5, 0.5], ["Sn", "1d", 0, 0, 0.5], ["Sn", "2g", 0, 0.5, 0.8711]], "relaxed_in": "r²SCAN", "starting_structure": "a calculated one from the Alexandria database"}, "values": {"sites": {"Ir1": {"isomer_shift_mm_per_s": -0.21, "quadrupole_splitting_mm_per_s": 0.85, "Vzz_1e21_V_per_m2": 5.48, "asymmetry": 0, "Vzz_axis": "along c"}, "Ir2": {"isomer_shift_mm_per_s": 0.19, "quadrupole_splitting_mm_per_s": -0.94, "Vzz_1e21_V_per_m2": -6.0, "asymmetry": 0.26, "Vzz_axis": "along c (towards a neighbouring Sn)"}}, "mean_isomer_shift_mm_per_s": 0.06}, "ground_state": {"method": "r²SCAN", "program": "dft", "energy_above_hull_meV_per_atom": 55, "magnetic_order": "none"}, "notes_on_the_results": {"notes": ["The parameters are for atoms at rest. Velocities are for the γ ray of 73 keV. The splitting has the sign of eQVzz, for the ground level's tabulated quadrupole moment Q of +751 mb (Stone, IAEA, INDC(NDS)-0833, 2021). A site's number counts its element's sites in the structure's order.", "By Löwdin's projections in the DFT code, Ir1's d orbitals hold 8.25 electrons, and dxy + dx²−y² − (dxz + dyz)/2 − dz² is −0.17, with z along the axis of Vzz; Ir2's d orbitals hold 8.24 electrons, and dxy + dx²−y² − (dxz + dyz)/2 − dz² is −0.03, with z along the axis of Vzz. These counts move charge from anions to cations, so they compare only between sites with like neighbours, and to about 0.03 electron. A positive imbalance makes Vzz more positive, but uneven p orbitals, which aren't counted, often outweigh it.", "The isomer shift is against Ir metal, from the density at the nucleus by a straight line that is fitted to the measured shifts of 7 sites. So few sites make the known error itself unsure, and five of them are complex ions, which we calculated in salts of our own choice."]}, "run_times": {"this_property": ["r²SCAN single point with electric field gradients (10 atoms, 1,620 k-points): 3.3 min on 4 vCPUs (Intel Xeon).", "r²SCAN single point with electric field gradients on a coarser k-mesh as a check (10 atoms, 768 k-points): 49 s on 4 vCPUs (Intel Xeon).", "r²SCAN single point (10 atoms, 384 k-points): 59 s on 4 vCPUs (AMD EPYC).", "Together these used 20 vCPU-minutes."]}}